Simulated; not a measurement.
{"formula": "FeCrO3", "space_group": "R-3", "property": "magnetocrystalline anisotropy and orbital moments", "method": {"name": "r²SCAN with spin–orbit coupling, in the projected form, by second variation, without the spins' canting", "program": "dft", "known_error": "On insulators with first-row d³ or high-spin d⁵ ions in our tests, it missed the measured anisotropy by up to 0.35 meV per magnetic atom. On eight of those in the DFT code, second variation missed by up to 0.13 meV, which was half of that crystal's measured value, and gave the wrong sign for one with a tiny anisotropy. r²SCAN has no unique form for spins that can tilt. On 60 random magnets with small cells, in the DFT code but with older PAW data and coarser k-meshes, the spin–orbit part in its multicollinear form, which we trust less, differed from the projected form's by a median of 21%, and had the other sign for 6."}, "notes": ["In the calculated order, spins are opposed in all of the Cr–Fe pairs at 2.79 Å and in none of the Cr–Cr pairs at 2.92 Å. The real crystal's pattern can be another.", "The anisotropy is for 0 K, and includes the dipolar energy. We haven't tested the orbital moments against measurements.", "The remaining notes are on the crystal's structure and ground state.", "In our tests on oxides, the gap in r²SCAN with a U missed measured ones by 0.5 eV on average, and was about as often too wide as too narrow.", "r²SCAN+U can choose the wrong magnetic order, or give one to a crystal that really has none."], "caution": "Some of these results are doubtful; see the notes after them.", "values": {"anisotropy_constant_MJ_per_m3": -0.52, "anisotropy_energy_meV_per_magnetic_atom": -0.08, "easy_plane_at_right_angles_to": "c", "direction_is_clear_of_the_known_error": false, "field_that_turns_it_out_of_the_plane_T": 2.8, "spin_magnetisation_T": 0.47, "orbital_moments_μB": {"spins along c": {"Fe": 0.021, "Cr": -0.026}, "spins along a": {"Fe": 0.022, "Cr": -0.027}}}, "structure": {"cell": {"a": 5.028, "c": 13.619}, "sites": [["Fe", "6c", 0, 0, 0.1409], ["Cr", "6c", 0, 0, 0.3459], ["O", "18f", 0.0064, 0.3077, 0.2519]], "relaxed_in": "r²SCAN+U (U = 2.5 eV on Fe and 1 eV on Cr)", "starting_structure": "a calculated one from the Materials Project"}, "ground_state": {"method": "r²SCAN+U", "program": "dft", "energy_above_hull_meV_per_atom": 5, "magnetic_order": "ferrimagnetic"}, "notes_on_the_results": {"notes": ["Spin–orbit coupling is added to the collinear state by second variation. In r²SCAN the spin moments within atomic spheres are Fe 3.80, Cr −2.27, O 0.19 μB. This calculation leaves out the U, so its moments and gap differ from the ground state's. The magnetic atoms are taken to be those of Fe and Cr. Without spin–orbit coupling, and on a rough k-mesh, the gap is about 1.0 eV.", "The spins come out lying in the plane at right angles to c. Along c they cost 0.080 meV per magnetic atom more, so K = −0.52 MJ/m³. In our tests on insulators semilocal functionals have missed by as much as this K, so which direction is easiest is in some doubt.", "In meV per magnetic atom, the energy along a less that along c is made of −0.010 from spin–orbit coupling in second variation and −0.070 from the dipolar fields between the atoms (without a sample's shape). Half the change in each element's spin–orbit energy is Fe −0.014, Cr +0.002, O +0.001. That splits what two elements cause together equally between them, and would add up to the first part if second order were exact.", "Orbital moments are means over a site's atoms, projected on orthogonalised (Löwdin) atomic orbitals, in second variation, and positive where parallel to the atom's spin.", "As a magnet it has no easy axis, and so no magnetic hardness.", "The dipolar part is summed over the spin density of the run without spin–orbit coupling. It leaves out each atom's field on itself, taking an atom to be all the points that lie nearest to it. With touching spheres as the atoms, it would be −0.066 meV per magnetic atom, in place of −0.070.", "In its projected form, r²SCAN sees the spin density only along the direction that is being tested, so a tilt of the spins away from that direction has no exchange field. Symmetry lets the spins cant when they lie along some of these directions. The projected form leaves out the energy of that canting, which can exceed the whole anisotropy, and reverse its sign. Second variation in the multicollinear form, which includes canting but can also give an ion a false anisotropy, above all one of spin ½, would make the whole energy along a less that along c −0.103 meV per magnetic atom, in place of −0.080.", "The finest k-mesh has 1,568 points, with a smearing of 0.05 eV. The directions are compared by their free energies at that smearing. The PAW data and the cutoff, of 594 eV, are the defaults of the DFT code."]}, "run_times": {"this_property": ["r²SCAN single point, 2 runs (10 atoms, spin-polarised): 9 s (98 k-points) and 11 s (196 k-points) on 4 vCPUs (Intel Xeon).", "NumPy and SciPy, dipolar sum over the spin density: 5 s on 4 vCPUs (Intel Xeon).", "r²SCAN single point with force-theorem magnetic anisotropy, continued from the converged state, 2 runs (10 atoms, 196 k-points, 1,568-point k-mesh for the non-self-consistent bands, spin-polarised): 1.9 to 2.3 min each on 4 vCPUs (Intel Xeon).", "Together these used 19 vCPU-minutes."]}}